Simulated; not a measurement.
{"formula": "Bi2Ge2Te5", "space_group": "R3m", "property": "dielectric response", "method": {"name": "r²SCAN perturbation theory for the field, and r²SCAN+rVV10 finite displacements for the vibrations, at 0 K", "program": "dft", "known_error": "In our tests of r²SCAN on salts of Pb or Bi, without spin–orbit coupling, the static permittivity was typically 17% from the measured one and up to 68% (12 crystals), and the electronic permittivity was typically 26% too low where it was over 10 (6 crystals)."}, "notes": ["r²SCAN can greatly overstate the polar distortion of a salt of Pb or Bi, and the frequencies and the static permittivity may then be well off.", "The indices and the reflectance, at normal incidence, hold well below the gap and above the vibrations, and the polarisability is by Clausius and Mossotti's relation. A single permittivity is a mean over directions, and the single index and the reflectance follow from the mean electronic permittivity. The principal indices are listed lowest first, and the birefringence is their spread.", "Tensors have x along a and y in the plane of a and b, and a Born tensor is that of the atom at its site's listed position, with a row for each direction of the field. An element's sites are numbered in the structure's order.", "The listed frequencies are harmonic, at Γ and transverse, with each degenerate set given once. Stability away from Γ wasn't calculated.", "The static permittivity is for a cell that keeps its shape, so it leaves out any part from a piezoelectric strain.", "The remaining notes are on the crystal's structure and ground state.", "Without spin–orbit coupling, the gap in r²SCAN+rVV10 of a compound of Pb, Bi or Po can be far wider than the real one, as it is in PbTe and Bi₂Te₃.", "With spin–orbit coupling a gap in r²SCAN+rVV10 is usually too narrow, so it needn't be nearer the real one than the gap without."], "caution": "Some of these results are doubtful; see the notes after them.", "values": {"static_permittivity": 57.8, "electronic_permittivity": 30.8, "ionic_permittivity": 27.0, "refractive_index": 5.55, "principal_refractive_indices": [4.78, 5.893, 5.893], "birefringence": 1.113, "reflectance_below_the_gap": 0.482, "electronic_polarisability_Å3_per_formula_unit": 61.9, "static_permittivity_tensor": [[72.8, 0, 0], [0, 72.8, 0], [0, 0, 27.6]], "electronic_permittivity_tensor": [[34.7, 0, 0], [0, 34.7, 0], [0, 0, 22.8]], "born_charges_e": [{"site": "Bi1", "mean": 6.36, "tensor": [[7.7, 0, 0], [0, 7.7, 0], [0, 0, 3.69]]}, {"site": "Bi2", "mean": 5.31, "tensor": [[6.52, 0, 0], [0, 6.52, 0], [0, 0, 2.87]]}, {"site": "Ge1", "mean": 2.48, "tensor": [[3.45, 0, 0], [0, 3.45, 0], [0, 0, 0.54]]}, {"site": "Ge2", "mean": 2.8, "tensor": [[3.57, 0, 0], [0, 3.57, 0], [0, 0, 1.26]]}, {"site": "Te1", "mean": -2.62, "tensor": [[-4.18, 0, 0], [0, -4.18, 0], [0, 0, 0.51]]}, {"site": "Te2", "mean": -3.24, "tensor": [[-4.04, 0, 0], [0, -4.04, 0], [0, 0, -1.64]]}, {"site": "Te3", "mean": -3.23, "tensor": [[-3.92, 0, 0], [0, -3.92, 0], [0, 0, -1.86]]}, {"site": "Te4", "mean": -5.3, "tensor": [[-5.73, 0, 0], [0, -5.73, 0], [0, 0, -4.45]]}, {"site": "Te5", "mean": -2.55, "tensor": [[-3.36, 0, 0], [0, -3.36, 0], [0, 0, -0.92]]}], "infrared_active_frequencies_cm-1": [25, 37, 38, 50, 55, 70, 78, 99, 106, 116, 128, 142, 145, 154, 175, 182], "permittivity_that_each_adds": [1.15, 0.5, 0.29, 0.29, 0.02, 0.23, 19.0, 1.61, 0.05, 0.51, 2.74, 0.48, 0.0, 0.02, 0.03, 0.01], "other_optical_frequencies_cm-1": [], "highest_polar_longitudinal_frequency_cm-1": 182}, "structure": {"cell": {"a": 4.264, "c": 54.364}, "sites": [["Bi", "3a", 0, 0, 0], ["Bi", "3a", 0, 0, 0.4108], ["Ge", "3a", 0, 0, 0.1944], ["Ge", "3a", 0, 0, 0.5936], ["Te", "3a", 0, 0, 0.1099], ["Te", "3a", 0, 0, 0.2999], ["Te", "3a", 0, 0, 0.5025], ["Te", "3a", 0, 0, 0.7045], ["Te", "3a", 0, 0, 0.9013]], "relaxed_in": "r²SCAN+rVV10", "starting_structure": "a calculated one from the Alexandria database"}, "ground_state": {"method": "r²SCAN+rVV10", "program": "dft", "energy_above_hull_meV_per_atom": 48, "magnetic_order": "none"}, "notes_on_the_results": {"notes": ["The least direct gap is only 0.43 eV in r²SCAN+rVV10, whose gaps are usually too narrow, and spin–orbit coupling is left out, so the electronic permittivity and the figures that follow from it may be far off.", "Of the 27.0 that the ions add to the mean permittivity, 19.0 comes from the vibration at 78 cm⁻¹ (kinetic energy 64% Te and 35% Bi) and 2.74 from that at 128 cm⁻¹ (58% Ge and 40% Te). The lowest vibration that adds 0.1 or more is at 25 cm⁻¹ (52% Te, 25% Ge and 22% Bi), and adds 1.15. The polar vibrations' mean frequency, weighted by what each adds and taken over inverse squares, is 66 cm⁻¹.", "The lowest optical vibration's kinetic energy is 52% Te, 25% Ge and 22% Bi, and the highest one's 70% Ge and 30% Te.", "Spin–orbit coupling closes the gap in r²SCAN+rVV10, so these values, which leave it out, may be far off.", "The remaining notes are on the crystal's structure and ground state.", "Another structure of this formula, one from the Materials Project in space group P-3m1, lies 12 meV per atom below the crystal.", "Spin–orbit coupling takes the ground state's density of states at the Fermi level from 0.00 to 0.04 per eV per atom."]}, "run_times": {"this_property": ["r²SCAN+rVV10 finite-difference Γ-point phonons with their ground state (9 atoms, 169 k-points): 1.8 min on 16 vCPUs (AMD EPYC).", "r²SCAN DFPT permittivity and Born charges with their ground state (9 atoms, 169 k-points, 1,728-point k-mesh for the density and further k-points of its own for the field's response): 10 min on 16 vCPUs (AMD EPYC).", "Together these used 3.3 vCPU-hours."]}}